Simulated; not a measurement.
{"formula": "CuH", "space_group": "P6_3mc", "property": "relaxed structure and ground state", "method": {"name": "LDA", "program": "dft", "in_general": "The crystal is relaxed with density functional theory in a plane-wave PAW code, using LDA, the local density approximation, with spin. DFT starts from a learned potential's guess (PET-MAD or PET-OMat) where that lies near the starting structure, and from the starting structure too where the guess goes far. A few collinear magnetic orders are tried wherever a moment survives, and the relaxation keeps the starting symmetry unless such an order lowers it. All this is at 0 K, for perfectly ordered crystals, without zero-point energy, spin–orbit coupling, a Hubbard U or long-range dispersion forces.", "caveats": ["Its PAW files were made for PBE, and in tests two programs' LDA formation energies typically differed by 0.01 eV per atom, and by 0.02 in oxides."]}, "values": {"volume_Å3_per_atom": 7.44, "density_g_per_cm3": 7.2, "formation_energy_eV_per_atom": 0.02, "band_gap_eV": 0.57, "least_direct_gap_eV": 1.37, "magnetic_order": "none"}, "structure": {"cell": {"a": 2.785, "c": 4.431}, "sites": [["Cu", "2b", "1/3", "2/3", 0], ["H", "2b", "1/3", "2/3", 0.3823]], "relaxed_in": "LDA", "starting_structure": "a measured one from the Crystallography Open Database", "before_relaxation": {"space_group": "P6_3mc", "cell": {"a": 2.893, "c": 4.614}, "sites": [["Cu", "2b", "1/3", "2/3", 0], ["H", "2b", "1/3", "2/3", 0.385]]}}, "measured": ["Measured at an unlisted temperature: a = 2.893 Å and c = 4.614 Å (Wyckoff, Crystal Structures, volume 1, 1963; COD 9008866). The relaxed volume is 11.0% smaller. In the measured cell, the relaxed fractional coordinates put every atom within 0.01 Å of its measured place."], "notes_on_the_results": {"notes": ["Relaxed CuH: space group P6_3mc, 4 atoms in the primitive cell, 7.44 Å³ per atom, 7.20 g/cm³", "Neighbours: Cu has 4 H at 1.69 Å and 12 Cu (6 at 2.74 and 6 at 2.79 Å) [CuH₄ tetrahedron]. H has 4 Cu at 1.69 Å.", "Formation energy: 0.020 eV per atom, from fcc Cu (space group Fm-3m) and H₂ molecules.", "Magnetism: no moments survive from a start with parallel spins.", "Band gap (LDA): 0.57 eV, indirect, from a point near k = (0.24, 0.24, 0) to Γ. The least direct gap is 1.37 eV, at a point near k = (0.33, 0.32, 0). Here k is in the reciprocal axes of the conventional cell."]}, "run_times": {"this_calculation": ["LDA single point, 3 runs (4 atoms): from 3 s (405 k-points, spin-polarised) to 3 s (1,521 k-points) on 4 vCPUs (AMD EPYC), summing to 9 s.", "LDA relaxation (4 atoms, 847 k-points, 8 steps): 4 s on 4 vCPUs (AMD EPYC).", "LDA single point with band energies, 4 runs (4 atoms, 847 k-points): from 2 s (bands at 33 k-points) to 4 s (bands at 301 k-points) on 4 vCPUs (AMD EPYC), summing to 11 s.", "Together these used 96 vCPU-seconds."]}}